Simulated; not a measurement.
{"formula": "BaAg2GeSe2S2", "space_group": "C2", "property": "Raman spectrum", "method": {"name": "harmonic modes at Γ, from force constants by displacements in r²SCAN+rVV10, and Born charges and Raman tensors by perturbation theory in r²SCAN, with Placzek's formula for a powder's areas at 532 nm and 300 K, off resonance", "program": "The DFT code, with our own scripts for the modes, their symmetries and their areas", "known_error": "In our tests on 40 insulators, half of 110 measured Raman lines were met within 1.4%, and nine in ten within 7%; the line of largest area was the one that is measured strongest in 8 of 10 crystals (whose spectra we took from memory), and no efficiency was set against a measured one."}, "notes": ["Strongest means of largest area. Widths aren't calculated, and a narrow line may stand taller.", "Only a few kinds of bond are examined in naming a mode's motion, so it may also stretch others.", "Stability away from Γ wasn't calculated.", "The remaining notes are on the crystal's structure and ground state.", "r²SCAN+rVV10 puts Cu's and Ag's filled d levels too high, so such a compound's gap is typically 0.6 to 1.1 eV too narrow, and can close."], "caution": "Some of these results are doubtful; see the notes after them.", "structure": {"cell": {"a": 10.664, "b": 6.895, "c": 7.103, "beta": 130.57}, "sites": [["Ag", "4c", 0.1914, 0, 0.6772], ["Ba", "2a", 0, 0.9782, 0], ["Ge", "2b", 0, 0.5046, 0.5], ["Se", "4c", 0.1553, 0.3035, 0.8532], ["S", "4c", 0.1634, 0.6864, 0.4805]], "relaxed_in": "r²SCAN+rVV10", "starting_structure": "a calculated one from the Open Quantum Materials Database"}, "values": {"lines_allowed_by_symmetry": 21, "strongest_line_cm-1": 245, "strongest_line_percent_of_area": 30, "strongest_line_efficiency_1e-9_per_cm_per_sr": 2200, "total_efficiency_1e-9_per_cm_per_sr": 7400, "lines": [{"frequency_cm-1": 41, "symmetry": "A", "area_percent_of_strongest": null, "kinetic_energy_and_motion": "Ba 42%, Ag 34%, Se 18%"}, {"frequency_cm-1": 45, "symmetry": "B", "area_percent_of_strongest": null, "kinetic_energy_and_motion": "Ag 52%, Ba 23%, Se 22%"}, {"frequency_cm-1": 47, "symmetry": "A", "area_percent_of_strongest": null, "kinetic_energy_and_motion": "Ag 97%"}, {"frequency_cm-1": 52, "symmetry": "B", "area_percent_of_strongest": 5, "kinetic_energy_and_motion": "Ag 60%, Ba 19%"}, {"frequency_cm-1": 57, "symmetry": "A", "area_percent_of_strongest": 53, "kinetic_energy_and_motion": "Ag 76%"}, {"frequency_cm-1": 72, "symmetry": "B", "area_percent_of_strongest": 8, "kinetic_energy_and_motion": "Ag 44%, Ba 24%, Se 22%"}, {"frequency_cm-1": 91, "symmetry": "B", "area_percent_of_strongest": 3, "kinetic_energy_and_motion": "Ag 35%, Ba 24%, Se 24%"}, {"frequency_cm-1": 110, "symmetry": "B", "area_percent_of_strongest": "<1", "kinetic_energy_and_motion": "Ba 39%, Ge 32%, S 21%"}, {"frequency_cm-1": 119, "symmetry": "A", "area_percent_of_strongest": "<1", "kinetic_energy_and_motion": "Se 54%, Ba 29%"}, {"frequency_cm-1": 134, "symmetry": "A", "area_percent_of_strongest": 16, "kinetic_energy_and_motion": "Se 54%, Ge 23%, Ag 17%"}, {"frequency_cm-1": 135, "symmetry": "B", "area_percent_of_strongest": 2, "kinetic_energy_and_motion": "Se 45%, S 25%, Ba 23%"}, {"frequency_cm-1": 156, "symmetry": "A", "area_percent_of_strongest": 7, "kinetic_energy_and_motion": "S 63%, Se 32%"}, {"frequency_cm-1": 160, "symmetry": "B", "area_percent_of_strongest": 7, "kinetic_energy_and_motion": "Se 62%, Ag 19%, S 15%"}, {"frequency_cm-1": 167, "symmetry": "A", "area_percent_of_strongest": 17, "kinetic_energy_and_motion": "Se 42%, S 30%, Ag 27%"}, {"frequency_cm-1": 183, "symmetry": "B", "area_percent_of_strongest": 11, "kinetic_energy_and_motion": "S 57%, Se 23%, Ge 15%"}, {"frequency_cm-1": 245, "symmetry": "A", "area_percent_of_strongest": 100, "kinetic_energy_and_motion": "Se 46%, Ge 29%, S 24%; stretches Ge–Se"}, {"frequency_cm-1": 250, "symmetry": "A", "area_percent_of_strongest": 34, "kinetic_energy_and_motion": "S 73%"}, {"frequency_cm-1": 250, "symmetry": "B", "area_percent_of_strongest": 19, "kinetic_energy_and_motion": "S 75%"}, {"frequency_cm-1": 278, "symmetry": "B", "area_percent_of_strongest": 2, "kinetic_energy_and_motion": "Ge 57%, Se 41%; stretches Ge–Se"}, {"frequency_cm-1": 370, "symmetry": "A", "area_percent_of_strongest": 43, "kinetic_energy_and_motion": "S 80%, Ge 20%; stretches Ge–S"}, {"frequency_cm-1": 381, "symmetry": "B", "area_percent_of_strongest": 8, "kinetic_energy_and_motion": "S 69%, Ge 30%; stretches Ge–S"}], "optical_modes_by_where_symmetry_allows_them": {"Raman and infrared": "10A + 11B"}, "mean_electronic_permittivity": 6.55}, "ground_state": {"method": "r²SCAN+rVV10", "program": "dft", "energy_above_hull_meV_per_atom": 4, "magnetic_order": "none"}, "notes_on_the_results": {"notes": ["Its lines under 50 cm⁻¹ aren't counted among the strongest, in the shares or in the efficiencies. They lie close to the laser's own line, and their areas go nearly as the inverse square of an unsure frequency. As calculated, and in percent of the strongest line above 50 cm⁻¹, those areas are 6 at 41, 8 at 45 and 46 at 47 cm⁻¹.", "In the vibration at 245 cm⁻¹, with the largest move of an atom taken as 0.1 Å, the first-order changes of length include +0.14 Å for Ge–Se (2.36 Å long), −0.10 to +0.06 Å for Ag–S (2.49 to 2.75 Å long, and changing most at 2.75), −0.03 Å for Ag–Se (2.59 to 2.92 Å long), −0.02 Å for Ba–S (3.32 to 3.37 Å long) and −0.05 to +0.01 Å for Ba–Se (3.33 Å long).", "With a least direct gap of only 0.75 eV in r²SCAN+rVV10, the Raman strengths are rough, and in our test a gap of 1.2 eV gave ZnO the wrong strongest line. They grow fast as a gap narrows, so any error in the gap shows in them, and a laser of 2.33 eV that is near the real gap, or above it, gives other strengths, by resonance.", "Polar modes are given at their transverse frequencies, with only the Raman area that is scattered within about 15 cm⁻¹ of those. Their longitudinal and oblique waves scatter at other frequencies, up to 399 cm⁻¹, and are left out of the lines, the total and the shares."]}, "run_times": {"this_property": ["r²SCAN+rVV10 finite-difference Γ-point phonons with their ground state (8 atoms, 192 k-points): 2.3 min on 16 vCPUs (AMD EPYC).", "r²SCAN DFPT permittivity and Born charges with their ground state (8 atoms, 192 k-points, further k-points of its own for the field's response): 54 s on 16 vCPUs (AMD EPYC).", "r²SCAN DFPT Raman tensors and χ⁽²⁾ with their ground state (8 atoms, 4×4×4 k-mesh, 648-point k-mesh for the density and further k-points of its own for the field's response): 11 min on 16 vCPUs (AMD EPYC).", "Together these used 3.9 vCPU-hours."]}}